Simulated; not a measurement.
{"property": "adsorption energy", "adsorbate": "hexane", "adsorbate_name": "hexane", "adsorbate_formula": "C6H14", "surface": "α-cristobalite SiO₂(101) with 4.9 single silanols per nm²", "series": ["Adsorption of the straight alkanes on α-cristobalite SiO₂(101) with 4.9 single silanols per nm², changing the chain's length", "Adsorption of hexane on the metals, nitrides and oxides that meet in selective deposition, changing the surface"], "definition": "The energy of the slab with one adsorbate, less those of the relaxed clean slab and the free adsorbate, so that a negative one means binding. It has no zero-point, thermal or spin–orbit term.", "method": "Plane-wave PAW DFT, with a dipole correction and Gaussian smearing of 0.01 eV, extrapolated to none. r²SCAN+rVV10 relaxed the slabs at a cutoff of 570 eV with the Γ point. rev-vdW-DF2, RPBE-D3, HSE06-D3 and ωB97M-V are self-consistent single points on those structures, at 510 eV (570 for ωB97M-V). D3 is the dftd3 library's, with zero damping for RPBE and Becke–Johnson damping for HSE06. The free adsorbate is in a box, at Γ, relaxed from a conformer that the learned potential OrbMol chose. The DFT code's cutoffs are the middle of a smooth edge, and its single points have its search for lower electronic states. The slab's runs have no spin, and that with the adsorbate was tested for a magnetic state.", "slab": "The slab was cut from the bulk crystal, with two sheets of tetrahedra. Its lowest layers are held at the bulk's places, and their cut bonds are capped with H. Its top was annealed with the learned potential PET-MAD-S 1.6, and r²SCAN+rVV10 then chose among several forms. Its cell has 64 O, 32 Si and 16 H, and one adsorbate on one side, which is 0.61 per nm².", "search": "The learned potential PET-MAD with D3 and another learned potential proposed poses from 240 starts and 48 further moves. DFT took a few steps in 10 trials, and went on to relax 4. The search was for the whole molecule, and didn't look for its reactions, whose products may lie much lower. Starts were put in contact, so a barrier may lie between the gas and a structure here.", "known_errors": "Against 14 measured energies of small molecules on hydroxylated silica, r²SCAN+rVV10 failed our check. It missed them by 0.51 eV on average (95% of their mean), mostly binding too strongly, and changes between like cases by 0.30 eV (326%). The other methods' errors in the energies were 83% in rev-vdW-DF2, 78% in RPBE-D3, 101% in HSE06-D3 and 93% in ωB97M-V. All but one of those cases set a powder against the best site of a small patch of glass, which has deep hollows and strained Si. They leave out additions across a Si–O bond, by a rule made after the first results. On quartz, the one crystal, r²SCAN+rVV10's error was 5%. In 76 adsorptions of molecules on silicon and, less often, its oxide and nitride, mostly weak ones, the mean differences from our values corrected to CCSD(T) were 8% (0.05 eV) for r²SCAN+rVV10, 10% for rev-vdW-DF2, 12% for ωB97M-V, 15% for RPBE-D3 and 17% for HSE06-D3. In 70 random cases, two searches that were at least as thorough as this one differed by over 0.05 eV in five (by up to 1.2 eV, or about 50%), and in a sixth only one of them found a minimum with the molecule whole. So a lower structure is missed in a few per cent or more. In 25 cases, 1.3 to 2 times the area moved the energy by 0.02 eV on average (1%), and 0.19 at most. In 27 cases on nine crystalline faces, a slab half as thick again moved it by 0.01 eV on average (1%) and 0.08 at most, but on rutile TiO₂(110) the thickness moved it by up to 0.3 eV (12%).", "adsorption_energy_eV": {"r²SCAN+rVV10": -0.5, "rev-vdW-DF2": -0.42, "RPBE-D3": -0.45, "HSE06-D3": -0.53, "ωB97M-V": -0.54}, "agreement": "The 5 functionals agree on the sign. They span 0.12 eV, or 24% of r²SCAN+rVV10's value.", "log10_of_the_desorption_rate_per_s": {"about": "Only an estimate, which takes the binding energy for the barrier. Its prefactor of 1e16 per second is assumed, and could be off by two or three powers of ten. Each 0.1 eV of error in the energy is about another, and r²SCAN+rVV10 mostly binds too strongly, so the true rate is probably higher, and may lie outside the range. A reaction may come first.", "150 °C": {"r²SCAN+rVV10": 10, "range_over_the_functionals": [10, 11]}, "300 °C": {"r²SCAN+rVV10": 12, "range_over_the_functionals": [11, 12]}}, "in_r²SCAN+rVV10": {"geometry": {"about": "A bond here is a distance within 0.4 Å of the sum of two covalent radii, or 0.3 Å with H.", "binding": "No atom of it is within bonding distance of the surface, and it has no ordinary hydrogen bond.", "pair_that_comes_nearest_to_a_bond_ang": {"adsorbate C to surface H": 2.62}, "height_of_its_lowest_C_over_the_outermost_O_ang": 1.37, "largest_move_in_the_slab_but_for_H_ang": {"O": 0.13}, "shortest_distance_to_its_periodic_images_ang": 6.72}, "parts_of_the_energy_eV": {"straining_the_slab": 0.02, "straining_the_adsorbate": 0.04, "joining_the_two_in_those_shapes": -0.56}, "rVV10's_term_within_the_whole_eV": -0.37, "bader_charges_e": {"net_on_the_adsorbate's_atoms": 0.01}, "dipole_of_the_free_adsorbate_debye": 0.0, "shift_of_the_vacuum_level_on_adsorption_eV": -0.09, "structure": {"about": "In Å, from the slab's nearest atom, with z along the outward normal.", "cell_ang": [[12.857, 0.0, 0.0], [-2.052, 12.692, 0.0], [0.0, 0.0, 32.0]], "adsorbate": ["C 6.89 -2.42 0.86", "C 7.06 -1.14 1.68", "C 6.12 -0.02 1.26", "C 4.65 -0.31 1.53", "C 3.71 0.77 1.01", "C 2.24 0.46 1.28", "H 7.64 -3.17 1.14", "H 7.00 -2.21 -0.21", "H 5.91 -2.87 1.01", "H 6.91 -1.36 2.74", "H 8.09 -0.79 1.58", "H 6.26 0.18 0.19", "H 6.40 0.91 1.78", "H 4.37 -1.26 1.07", "H 4.50 -0.43 2.61", "H 3.86 0.89 -0.07", "H 3.97 1.74 1.45", "H 1.97 -0.48 0.80", "H 2.05 0.34 2.35", "H 1.60 1.26 0.91"], "nearest_atoms_of_the_slab": ["H 0.00 0.00 0.00", "O 3.09 -2.83 -0.53", "O 7.23 -0.88 -2.52", "O -0.67 0.50 -0.47", "O 9.02 0.18 -0.84", "O 4.71 -1.08 -1.84", "O 5.86 1.29 -2.40", "O 3.50 2.30 -2.51", "H 9.92 0.11 -0.49", "O 0.98 2.15 -1.82", "O 8.41 -4.25 -1.84", "O 5.29 3.37 -0.83", "H 3.43 -3.72 -0.41", "Si 5.75 -0.28 -2.78", "Si 5.05 2.67 -2.29", "H 0.75 -3.06 -0.45", "O 2.11 -1.19 -2.27", "H 6.19 3.30 -0.48", "O 5.82 -4.38 -2.28", "Si 8.78 -0.51 -2.29", "Si 3.43 -2.07 -1.93", "O 6.79 -5.97 -0.51", "Si -0.30 1.16 -1.91", "O 9.59 -1.90 -2.41", "Si 7.14 -5.24 -1.92", "H 8.86 2.68 -0.36", "O -0.16 -3.09 -0.78", "Si 9.48 -3.46 -2.78"]}}, "orbital_levels_from_the_vacuum_eV": {"about": "A thin slab's edges differ from a thick crystal's, and may be those of either face. An empty level within 1.2 eV of the vacuum is left out.", "r²SCAN+rVV10": {"clean_slab_over_the_whole_zone": {"highest_filled": -8.31, "lowest_empty": -1.59}, "free_adsorbate": {"highest_filled": -7.59}, "with_the_adsorbate_on_the_mesh": {"highest_filled": -7.5, "lowest_empty": -1.47, "shares_of_those_on_the_adsorbate": [0.98, 0.07]}}, "HSE06": {"clean_slab_over_the_whole_zone": {"highest_filled": -9.17, "lowest_empty": -1.4}, "free_adsorbate": {"highest_filled": -8.3}, "with_the_adsorbate_on_the_mesh": {"highest_filled": -8.18, "lowest_empty": -1.26, "shares_of_those_on_the_adsorbate": [0.98, 0.11]}}}, "runs_below": "They are those on the slab with its adsorbate, and any that ran out of memory. The references' had like inputs, and are left out with their warnings. The first steps were stopped after six on purpose, which the DFT code can call a failure.", "run_times": ["relaxations with a learned potential, and not DFT (132 atoms): 29 s on one shared H100.", "search for poses with the learned potential PET-MAD-S 1.6.0 and D3 (132 atoms): 1,718 s on 16 vCPUs (AMD EPYC).", "r²SCAN+rVV10 first steps from several poses in the DFT code, 3 runs (132 atoms): 252 to 499 s each on 8 vCPUs (AMD EPYC).", "r²SCAN+rVV10 relaxation, 4 runs (132 atoms): 189 to 236 s each on 8 vCPUs (AMD EPYC).", "run in the DFT code that needed more memory, 2 runs: 103 to 105 s each on 8 vCPUs (AMD EPYC).", "r²SCAN+rVV10 single point, 2 runs (132 atoms): 73 to 161 s each on 16 vCPUs (AMD EPYC).", "rev-vdW-DF2 and RPBE single points (132 atoms): 44 s on 8 vCPUs (AMD EPYC).", "HSE06 single point (132 atoms): 15 s on one H200.", "ωB97M-V single point (132 atoms): 24 s on one H200."]}